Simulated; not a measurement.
{"formula": "Ag", "space_group": "Fm-3m", "property": "sound speeds, the Debye temperature, and rough estimates of the thermal conductivity", "method": {"name": "Christoffel's equation for sound, starting from the crystal as relaxed in OFR2", "program": "VASP 6.6.1", "run_in": "OFR2", "by_quantity": ["Debye temperature, longitudinal speed of sound, transverse speed of sound: OFR2, from the elastic constants"], "in_general": "The elastic constants, from strained cells in the ground state's own method, give the speeds and the Debye temperature. Cahill's model gives the conductivity of a glass, and Slack's formula a rough one for the crystal, with no scattering calculated and the anharmonicity guessed from Poisson's ratio. In our test on 51 measured crystals, with r²SCAN's elastic constants, Slack's was typically off by a factor of 2.6, either way. The ground state's own program gives the stresses. Our own scripts fit the elastic constants to them, and apply the published formulas."}, "values": {"longitudinal_sound_speed_of_a_polycrystal_in_km/s": 3.88, "shear_sound_speed_of_a_polycrystal_in_km/s": 1.73, "Debye_mean_of_the_sound_speeds_in_km/s": 1.93, "highest_sound_speed_in_any_direction_in_km/s": 4.14, "lowest_sound_speed_in_any_direction_in_km/s": 1.27, "acoustic_impedance_of_a_polycrystal_in_MRayl": 41.4, "Debye_temperature_from_the_elastic_constants_in_K": 224, "least_lattice_thermal_conductivity_at_300_K_by_Cahill's_model_in_W/(m_K)": 0.59, "lattice_thermal_conductivity_at_300_K_by_Slack's_formula_in_W/(m_K)": null}, "structure": {"cell": {"a": 4.066}, "sites": [["Ag", "4a", 0, 0, 0]], "relaxed_in": "OFR2", "starting_structure": "a measured one from the Crystallography Open Database"}, "notes_on_the_results": {"notes": ["Sound, from the elastic constants by VASP's OFR2: in a polycrystal 3.88 km/s lengthwise and 1.73 in shear, from a bulk modulus of 118 GPa, a shear modulus of 32.1 GPa and a density of 10.66 g/cm³. Its acoustic impedance is 41.4 MRayl.", "The three waves' speeds in km/s are 3.63, 2.14 and 2.14 along a. Over all directions they range from 1.27 to 4.14.", "Debye temperature: 224 K, from a mean speed of 1.93 km/s, which is over the single crystal's directions and weights the slowest waves most.", "Cahill's model gives 0.59 W/(m K) at 300 K for the conductivity that its lattice would have as a glass, which is roughly the least that it could have.", "In OFR2 it is a metal, whose electrons carry and scatter heat, so Slack's estimate is left out."]}, "run_times": {"this_calculation": ["The learned potential PET-OMat, finite-difference Hessian to precondition DFT's relaxation, 2 runs (1 atom): 1 s each on 4 vCPUs (AMD EPYC).", "VASP, OFR2 relaxation in a fixed cell for the elastic constants, 2 runs (1 atom, 28×28×28 k-mesh, 1 step): 2.9 to 3.9 min each on 16 vCPUs (AMD EPYC).", "Together these used 1.8 vCPU-hours."]}}